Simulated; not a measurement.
{"formula": "LaRh3Bi2", "space_group": "P2_1/m", "property": "orbital make-up of the electronic states", "method": {"name": "r²SCAN, with Löwdin's projections of the states", "program": "our DFT code", "known_error": "In our tests on 61 crystals, our DFT code and VASP agreed within 0.05 eV on a centre and 1 point on a share nine times in ten, but another choice of orbitals often changes a share by 10 to 60% of itself, and typically moves a centre by 0.1 eV, or by 0.3 for an early metal's d and 0.7 for a metal's p."}, "notes": ["Our DFT code projects the states on free atoms' orbitals, made orthogonal by Löwdin's method, and our own script averages over energy, so counts and shares are approximate.", "A shell's centre is the mean energy of the middle 80% of its filled states, over all its element's atoms, and its marks are the means around their 10% and 90% points. Its count includes its share of the bonds, so a formally empty shell has one too.", "Energies are from the Fermi level, and states are counted down to −12 eV, or −17 for La 5d, Bi 6s and Bi 6p. A shell may have gaps between its marks, so its centre is a mean and needn't be a level. Weight in a distant band can pull a mark far out, and the centre too.", "Densities of states are of both spins, and are converged to about 5%, except beside narrow peaks and in dips. Those at the Fermi level are averaged over about 0.1 eV, so beside a steep edge they take in its tail.", "The rest of the states lies in shells that aren't named, such as most elements' outer s, or in no orbital, as between the atoms. Most metals' empty p shells aren't projected on, so their neighbours' counts and shares take in part of that weight.", "The d shell of La is wide enough to take in part of the neighbours' states, so its weight in the filled states and at the Fermi level can be too high.", "The f shell of La is empty in the free atom, so its count is mixed in from other states, and its weight in the filled states and at the Fermi level depends much on the projection.", "These states are calculated without spin–orbit coupling, which would split Bi 6p."], "structure": {"cell": {"a": 4.788, "b": 5.175, "c": 10.617, "beta": 91.07}, "sites": [["La", "2e", 0.2407, 0.25, 0.2167], ["Rh", "2e", 0.2573, 0.25, 0.6116], ["Rh", "2e", 0.7656, 0.25, 0.7413], ["Rh", "2e", 0.8019, 0.25, 0.0169], ["Bi", "2e", 0.2783, 0.25, 0.8782], ["Bi", "2e", 0.752, 0.25, 0.4816]], "relaxed_in": "r²SCAN", "starting_structure": "a calculated one from the Alexandria database"}, "values": {"filled_shells": {"La 5d": {"electrons_per_atom": 2.0, "centre_eV": -2.73, "lower_mark_eV": -6.4, "upper_mark_eV": -0.6}, "La 4f": {"electrons_per_atom": 0.3, "centre_eV": -1.8, "lower_mark_eV": -3.5, "upper_mark_eV": -0.5}, "Rh 4d": {"electrons_per_atom": 8.5, "centre_eV": -2.2, "lower_mark_eV": -4.1, "upper_mark_eV": -0.8}, "Bi 6s": {"electrons_per_atom": 1.7, "centre_eV": -11.44, "lower_mark_eV": -12.1, "upper_mark_eV": -7.3}, "Bi 6p": {"electrons_per_atom": 3.2, "centre_eV": -3.51, "lower_mark_eV": -5.1, "upper_mark_eV": -0.8}}, "states_at_the_fermi_level_per_eV_per_atom": 0.58, "mean_states_per_eV_per_atom_in_ranges_from_the_fermi_level": {"−1.5 to 0 eV": 1.2, "−0.3 to 0 eV": 0.61, "0 to 0.3 eV": 0.52, "0 to 1.5 eV": 0.45}, "shares_at_the_fermi_level_percent": {"Rh 4d": 55, "Bi 6p": 23, "La 5d": 10, "Bi 6s": 2, "La 4f": 2, "the rest": 7}, "states_at_the_fermi_level_per_eV_per_atom_of_its_element": {"La 5d": 0.35, "La 4f": 0.064, "Rh 4d": 0.64, "Bi 6s": 0.04, "Bi 6p": 0.4}}, "ground_state": {"method": "r²SCAN", "program": "our DFT code", "energy_above_hull_meV_per_atom": 68, "magnetic_order": "none"}, "notes_on_the_results": {"notes": ["Within 1.5 eV of the Fermi level the density of states, per eV and atom and averaged over about 0.1 eV, is highest (2.30) at −1.30 eV. It stays above half of that from −1.88 to −0.93 eV, which reaches beyond those 1.5 eV. Within 1.5 eV of the Fermi level it is lowest (0.32) at +1.30 eV."]}, "run_times": {"this_property": ["Our DFT code, r²SCAN single point with density of states (12 atoms, 224 k-points, 1,274-point k-mesh for the density of states): 1.9 min on 16 vCPUs (Intel Xeon)."]}}